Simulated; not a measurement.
{"formula": "MgAu12Al6", "space_group": "R-3", "property": "optical response and colour of a metal", "method": {"name": "r²SCAN", "program": "dft", "known_error": "In our tests on 21 metals, its reflectance near 633 nm missed the measured one by 4 percentage points in the median, but by 19 to 28 in copper, TiN and AuAl₂, and in an earlier test by 38 in VN."}, "notes": ["The spectrum is that of independent particles, without local fields or spin–orbit coupling. The free electrons' damping isn't calculated, but taken as 0.1 eV. The transitions between bands are smeared by 0.1 eV, and their lifetimes, which would smooth peaks and dips, are left out.", "A reflectance is a flat surface's at normal incidence, and the colour is that of its mirror reflection in daylight. They and ε are means over polarisations. The film is free-standing and has that mean ε, and the sunlight is AM1.5G. The sphere is far smaller than the wavelength, and a value for a range is a mean over photon energy.", "r²SCAN puts the filled d bands of Au too high, so any transitions from them begin too low, in a true metal by some tenths of an eV.", "The lowest plasmon is taken as the first energy at which ε₁ rises through zero with an ε₂ under 2, or under 5 if that zero is sharp."], "values": {"unscreened_plasma_energy_of_free_electrons_eV": 4.73, "least_unscreened_plasma_energy_over_polarisations_eV": 4.47, "polarisation_of_plasmon_and_onset": "along c", "lowest_plasmon_eV": null, "interband_onset_eV": null, "reflectance_percent": {"450 nm": 64, "550 nm": 68, "633 nm": 71, "650 nm": 71}, "permittivity_at_633_nm": {"ε1": -14, "ε2": 19}, "interband_ε2": {"0.5 eV": 143, "0.75 eV": 88, "1 eV": 53, "1.25 eV": 38, "1.5 eV": 25, "2 eV": 18, "3 eV": 9.9, "5 eV": 4.8}, "plasmonic_quality_−ε1/ε2_at_633_nm": 0.78, "colour_CIELAB": {"L*": 86, "a*": 1, "b*": 3, "C*": 3}, "sunlight_absorbed_by_an_opaque_piece_percent": 27, "daylight_through_a_10_nm_film_percent": 24, "width_of_hyperbolic_range_eV": 0.0, "absorption_of_a_small_sphere_in_water_um2_per_um3": {"400 to 700 nm": 16, "700 to 1350 nm": 3.1}, "mean_interband_ε2_from_800_to_2500_nm": 63}, "structure": {"cell": {"a": 11.925, "c": 8.085}, "sites": [["Mg", "3a", 0, 0, 0], ["Au", "18f", 0.0168, 0.1467, 0.3504], ["Au", "18f", 0.062, 0.5015, 0.6848], ["Al", "18f", 0.0194, 0.7477, 0.2724]], "relaxed_in": "r²SCAN", "starting_structure": "a calculated one from the Alexandria database"}, "ground_state": {"method": "r²SCAN", "program": "dft", "energy_above_hull_meV_per_atom": 69, "magnetic_order": "none"}, "notes_on_the_results": {"notes": ["The free electrons' plasma energy is 4.73 eV (4.5 across c and 5.2 along c). The plasmon is given for light polarised along c, where the crystal conducts best. That polarisation's ε₁ first rises through zero at 7.87 eV, but with an ε₂ of 3.1 that is too damped to count as a plasmon. With such a loss a zero counts only if its width is under a fifth of its energy, and this one's width is more than that energy. That polarisation has no plasmon up to 21 eV.", "For light polarised along c, the ε₂ of the transitions between bands is already over 1 at 0.3 eV, the lowest energy that is looked at, so no onset is given.", "At 633 nm, by axis, ε is −11 + 20i across c and −21 + 15i along c. Depending on the polarisation, it reflects 67% across c and 79% along c, a contrast of 12 points.", "The absorption of a small sphere of it in water has no strong, clear peak between 0.5 and 5 eV, but rises to 104 μm² per μm³ by 5 eV. The sphere's plasmon needs ε₁ near −3.5 and a small ε₂.", "From 7.87 eV to 8 eV, the highest that is looked at, ε₁ is negative for one polarisation and positive for another. But to count as hyperbolic it has to be larger in size than ε₂ in both, and no such range is 0.05 eV wide. Within that stretch it comes nearest at 7.99 eV, where ε is −0.20 + 3.5i across c and 0.05 + 3.1i along c."]}, "run_times": {"this_property": ["r²SCAN single point with independent-particle optics (19 atoms, 6×6×6 k-mesh, 228 bands, k·p interpolation between the k-points): 92 s on 16 vCPUs (Intel Xeon)."]}}